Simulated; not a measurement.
{"formula": "TlLa2FeO6", "space_group": "P2_1/c", "property": "altermagnetism and spin splitting", "method": {"name": "r²SCAN+U (U = 2.5 eV on Fe)", "program": "dft", "known_error": "Its classing of a given order agreed with a second analysis for all 137 antiferromagnets in our tests, so it is as sure as the calculated order and structure."}, "notes": ["The values leave out spin–orbit coupling.", "The remaining notes are on the crystal's structure and ground state.", "In our tests on oxides, the gap in r²SCAN with a U missed measured ones by 0.5 eV on average, and was about as often too wide as too narrow.", "r²SCAN+U can choose the wrong magnetic order, or give one to a crystal that really has none."], "values": {"is_altermagnet": false, "largest_spin_moment_within_a_sphere_μB": 3.98, "best_other_order_less_best_altermagnet_meV_per_magnetic_atom": -2.2}, "structure": {"cell": {"a": 5.682, "b": 5.918, "c": 9.973, "beta": 124.97}, "sites": [["La", "4e", 0.2661, 0.0558, 0.7508], ["Fe", "2a", 0, 0, 0], ["Tl", "2d", 0.5, 0, 0.5], ["O", "4e", 0.1253, 0.0426, 0.2346], ["O", "4e", 0.2442, 0.7127, 0.0616], ["O", "4e", 0.3424, 0.185, 0.0538]], "relaxed_in": "r²SCAN+U (U = 2.5 eV on Fe)", "starting_structure": "a guess, made by putting other elements into a known structure and scaling its cell"}, "ground_state": {"method": "r²SCAN+U", "program": "dft", "energy_above_hull_meV_per_atom": 50, "magnetic_order": "antiferromagnetic"}, "notes_on_the_results": {"notes": ["In the calculated order, spins are opposed in all of the Fe–Fe pairs at 5.68 Å and in half at 5.78 Å. The real crystal's pattern can be another.", "It isn't an altermagnet, since a translation takes one spin's atoms to the other's, which makes the two spins' bands the same at every k-point. Of the orders that were searched, the best altermagnet lies 2.2 meV per Fe higher. That compares the best order of each sort on the structure and k-points of the search's rougher runs, and so leaves out what each gains by relaxing."]}}